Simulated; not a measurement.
{"formula": "SrMgF4", "space_group": "Cmc2_1", "property": "point defect", "of": {"defect": "Al on Mg's site"}, "method": {"name": "HSE06 supercell at one k-point, with the atoms held where r²SCAN left them after a search in PBEsol, and corrected for its size", "program": "VASP 6.6.1, with our DFT code for the band gap and the permittivities, and pydefect 0.10.1 for the correction", "known_error": "Twenty donors' levels were 0.13 eV from measured ones on average, but the eight deeper than 0.1 eV were 0.3 off and the worst 1.2."}, "notes": ["Charges from +1 to −1 were calculated, in a supercell of 72 atoms whose images lie 10.9 Å apart. There, at one mean-value k-point, away from Γ, VASP relaxed twelve defect structures with PBEsol, and then, with r²SCAN, the best at each charge that the defect held. A relaxation stops, often at its first step in the second functional, once it is predicted to gain under 4 meV more in the first or 8 meV in the second, and that gain is counted. One that runs out of steps may have up to 50 meV left. The size correction (after Kumagai and Oba) uses a static permittivity of 6.8 to 16.4 by axis.", "Only the nearest neighbours are listed, so longer bonds may be left out.", "The remaining notes are on the crystal's structure and ground state.", "The gap of a halide in r²SCAN is typically 25 to 35% too narrow, by our tests."], "caution": "Some of these results are doubtful; see the notes after them.", "values": {"host_band_gap_eV": 9.12, "stable_charges": null, "transition_levels": [{"charges": "+1/-1", "above_valence_band_eV": null, "below_conduction_band_eV": null}]}, "structure": {"cell": {"a": 3.942, "b": 14.403, "c": 5.61}, "sites": [["Sr", "4a", 0, 0.1578, 0], ["Mg", "4a", 0, 0.4156, 0.0532], ["F", "4a", 0, 0.0844, 0.5743], ["F", "4a", 0, 0.2984, 0.2457], ["F", "4a", 0, 0.3384, 0.7684], ["F", "4a", 0, 0.4659, 0.3888]], "relaxed_in": "r²SCAN", "starting_structure": "a measured one from the Crystallography Open Database"}, "ground_state": {"method": "r²SCAN", "program": "our DFT code", "energy_above_hull_meV_per_atom": 18, "magnetic_order": "none"}, "notes_on_the_results": {"notes": ["VASP then ran HSE06 on three of the defect's structures and on the perfect cell, with the atoms held. Those are the states that were stable in r²SCAN or might become so, and the hybrid hasn't tested any other charge. The valence-band top is the perfect cell's highest level, moved by r²SCAN's step from its k-point to the true top, and the gap of 9.1 eV is HSE06's by our DFT code.", "As the Fermi level rises through the gap, the defect's charge seems to go from +1 to −1. (+1/−1) isn't settled: at a charge of 0, the study in r²SCAN, with self-interaction taken out, traps its electron, and the hybrid binds it less than that study does, and by under 0.6 eV if at all, on a structure from that study. Whatever that state's energy, the charges +1 and −1 cross 8.49 eV above the valence-band top and 0.64 eV below the conduction-band bottom, so the donor level is at least that deep. The charge of −1 may not be stable at all, since the state at a charge of 0 may lie lower.", "Counting from the valence-band top, the study from r²SCAN's energies, in the same gap, has (+1/0) at 8.26 eV; (0/−1) unsettled at 8.70 eV. That study's energy at a charge of 0 isn't plain r²SCAN's, whose self-interaction tends to spread a carrier. The trapped electron's energy is taken from its orbital, as calculated in the same structure without that carrier. Not all of that study's levels are settled.", "At a charge of +1, it has 6 F at 1.78 to 1.85 Å, where Mg had 6 F at 1.94 to 2.02 Å. At a charge of −1, it has 5 F at 1.86 to 2.02 Å, where Mg had 6 F at 1.94 to 2.02 Å (of which 1 F is now 3.56 Å away), and lies 0.3 Å off the site, and one F atom has moved 1.7 Å away from the defect's site.", "With self-interaction taken out, the study in r²SCAN traps an electron 0.87 eV from the conduction-band bottom, at a charge of 0. Methods can differ by half an eV or more on such a carrier, even on one structure.", "These further numbers aren't settled. A state at a charge of 0 isn't counted, since a carrier is bound less than in r²SCAN with its self-interaction taken out. If it is counted, then by HSE06's own states, at +1, 0 and −1, (+1/0) lies 0.18 eV inside the conduction band.", "HSE06 often makes so wide a gap too narrow, by a few tenths of an eV or, in the widest, by over 2 eV, so levels may lie further from one edge or both than is given, and one just inside the true gap may be missed.", "Another form of this crystal is 2 meV per atom lower, so this one may be unstable to a distortion that this supercell can't hold."]}, "run_times": {"this_property": ["Our DFT code, r²SCAN single point (12 atoms, 60 k-points): 10 s on 4 vCPUs (AMD EPYC).", "Our DFT code, HSE06 single point with band energies (12 atoms, 36 k-points, bands at 3 k-points): 34 s on 16 vCPUs (AMD EPYC).", "Our DFT code, r²SCAN single point with band energies (12 atoms, 144 k-points, bands at 4 k-points): 12 s on 4 vCPUs (AMD EPYC).", "Our DFT code, r²SCAN DFPT Γ-point phonons, permittivity and Born charges with their ground state (12 atoms, 60 k-points, further k-points of its own for the field's response): 22 s on 16 vCPUs (AMD EPYC).", "pydefect, finite-size charge corrections, 16 runs: 2 to 3 s each on 4 vCPUs, summing to 37 s.", "Its runs, timed or not, include those on the perfect crystal, and the semilocal search for the defect's structures."]}}